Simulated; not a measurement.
{"formula": "BiCoRuO6", "space_group": "P312", "property": "lattice thermal conductivity", "of": {"temperature_K": 600}, "method": {"name": "the phonons' Boltzmann equation with three-phonon, four-phonon and isotope scattering but none by electrons or spins, and wave-like tunnelling between branches, on forces from r²SCAN+U", "program": "The DFT code, phono3py 4.13 and FourPhonon 1.3, with our own scripts for the force constants", "known_error": "In our test on six metals, against the lattice's part in published calculations that have the electrons' scattering, three came within 15% and three were about 2 to 4 times too high, and four carbides and nitrides that we checked for their high values were 4 to 9 times too high."}, "notes": ["The crystal is taken as perfectly ordered, and any mixing of its elements on one kind of site, as in a solid solution, would usually lower the conductivity, and greatly if their masses differ widely.", "The conductivity is a mean over directions, for the perfect lattice as it is at 0 K, whether or not that survives to this temperature.", "The force constants were fitted to the forces in 158 randomly displaced supercells, without the long-range forces of Born charges, which need a gap.", "The forces are those of the ferromagnetic state that was calculated, at 0 K. Heat that the spins carry is left out, and so is their scattering of phonons. That scattering would lower the lattice's part, above all where the spins are disordered.", "The strongest bonds set the cubic forces' share, which says little of a loosely held atom.", "The carriers' medians are weighted by the heat that each mode carries, and that of the free path needn't be the product of the other two. These medians follow whichever modes still carry the heat, so more scattering can raise them.", "Branches are counted from the lowest at each wavevector.", "The phonons' mesh has 1,331 wavevectors, and a listed mode's share of the heat is that of all its equivalent wavevectors together. The modes nearest Γ also stand for the longer waves that the mesh misses, so their shares, and those of the lowest frequencies, depend on the mesh.", "Tunnelling between branches is in the conductivity, and is left out of the shares of the heat and of the medians.", "The heat capacity and the diffusivity too are the vibrations' alone.", "The supercells' electrons are smeared by 0.2 eV, which weakens any anomaly that comes from the Fermi surface.", "Wavevectors q are in the reciprocal axes of the conventional cell.", "The vibrations are calculated without spin–orbit coupling, which can shift them with such heavy atoms.", "The remaining notes are on the crystal's structure and ground state.", "The magnetic orders were compared without spin–orbit coupling, which is strong on Ru, and can change which is lowest.", "r²SCAN+U can choose the wrong magnetic order, or give one to a crystal that really has none."], "caution": "Some of these results are doubtful; see the notes after them.", "structure": {"cell": {"a": 5.029, "c": 4.772}, "sites": [["Bi", "1a", 0, 0, 0], ["Co", "1d", "1/3", "2/3", 0.5], ["Ru", "1f", "2/3", "1/3", 0.5], ["O", "6l", 0.0054, 0.3737, 0.2796]], "relaxed_in": "r²SCAN+U (U = 2.3 eV on Co)", "starting_structure": "a calculated one from the Alexandria database"}, "values": {"conductivity_W_per_m_K": 2.6, "conductivity_by_axis_W_per_m_K": {"a": 2.8, "b": 2.8, "c": 2.1}, "isotopically_pure_conductivity_W_per_m_K": 2.6, "conductivity_in_100_nm_grains_W_per_m_K": 2.3, "conductivity_by_axis_within_one_100_nm_grain_W_per_m_K": {"a": 2.4, "b": 2.4, "c": 1.9}, "frequency_below_which_heat_is_carried_in_100_nm_grains_cm-1": {"50%": 80, "90%": 317}, "percent_of_heat_by_the_lowest_three_branches_in_100_nm_grains": 55, "lattice_thermal_diffusivity_mm2_per_s": 0.77, "isochoric_heat_capacity_MJ_per_m3_K": 3.31, "heat_carriers": {"median_free_path_nm": 5.3, "median_speed_km_per_s": 2.4, "median_lifetime_ps": 2.7, "percent_of_heat_capacity_that_carries_half_the_heat": 1.7}, "frequency_below_which_heat_is_carried_cm-1": {"50%": 69, "90%": 306}, "percent_of_heat_by_frequency_cm-1": {"0 to 50": 32, "50 to 100": 29, "100 to 150": 10, "150 to 200": 10, "200 to 250": 6, "250 to 300": 3, "300 to 350": 4, "350 to 400": 1, "400 to 450": 0, "450 to 500": 2, "over 500": 4}, "percent_of_heat_by_branch": {"1": 22, "2": 19, "3": 20, "4": 7, "5": 3, "6": 6, "7 to 27": 24}, "modes_that_carry_the_most_heat": [{"branch": 3, "at": "q = (1/11, 0, 0)", "equivalent_wavevectors": 6, "frequency_cm-1": 42, "speed_km_per_s": 5.7, "lifetime_ps": 14, "percent_of_heat": 7.2}, {"branch": 1, "at": "q = (1/11, 0, 1/11)", "equivalent_wavevectors": 12, "frequency_cm-1": 25, "speed_km_per_s": 2.7, "lifetime_ps": 23, "percent_of_heat": 4.5}, {"branch": 3, "at": "q = (1/11, 0, 1/11)", "equivalent_wavevectors": 12, "frequency_cm-1": 52, "speed_km_per_s": 5.1, "lifetime_ps": 5.8, "percent_of_heat": 4.0}, {"branch": 2, "at": "q = (1/11, 0, 1/11)", "equivalent_wavevectors": 12, "frequency_cm-1": 31, "speed_km_per_s": 3.2, "lifetime_ps": 7.5, "percent_of_heat": 2.1}, {"branch": 1, "at": "q = (1/11, 0, 0)", "equivalent_wavevectors": 6, "frequency_cm-1": 20, "speed_km_per_s": 2.8, "lifetime_ps": 16, "percent_of_heat": 1.9}, {"branch": 2, "at": "q = (1/11, 0, 0)", "equivalent_wavevectors": 6, "frequency_cm-1": 25, "speed_km_per_s": 3.5, "lifetime_ps": 9.9, "percent_of_heat": 1.9}, {"branch": 3, "at": "q = (0, 0, 1/11)", "equivalent_wavevectors": 2, "frequency_cm-1": 27, "speed_km_per_s": 4.2, "lifetime_ps": 16, "percent_of_heat": 1.5}, {"branch": 1, "at": "q = (1/11, 0, 2/11)", "equivalent_wavevectors": 12, "frequency_cm-1": 38, "speed_km_per_s": 2.5, "lifetime_ps": 12, "percent_of_heat": 1.5}], "heat_capacity_weighted_anharmonic_linewidth_percent_of_frequency": 3.7, "cubic_forces_at_classical_thermal_displacements_percent_of_harmonic": 22, "four_phonon_percent_of_heat_carrying_phonons_scattering": 14, "tunnelling_percent_of_conductivity": 19}, "ground_state": {"method": "r²SCAN+U", "program": "dft", "energy_above_hull_meV_per_atom": 9, "magnetic_order": "ferromagnetic"}, "notes_on_the_results": {"notes": ["Those differ slightly, which adds to the error of any difference between the runs, and can by itself fail a check.", "In r²SCAN+U the crystal has no gap, or one of under 0.1 eV. Heat that electrons carry, which is most of a good metal's, is left out, and so is their scattering of phonons. In our test, InAs, InSb and black phosphorus, whose calculated gaps are under 0.1 eV, came within 13% of their measured conductivities. Cu, TiC and θ-TaN came within 15% of the lattice's part in published calculations that have that scattering, but W was 4 times as high. Al was about 2 to 3.5 times as high as published even without it. TiN, HfN, TaC and NbC, which were checked for their high values, were 4 to 9 times as high as published lattice parts.", "The conductivity would be 14% higher without four-phonon scattering, and unchanged in the relaxation-time approximation.", "Our own correction for the longest sound waves, which phono3py's mesh samples poorly, gives 8% of the conductivity.", "The grains' walls are taken to scatter every phonon. The conductivity in grains includes 0.48 W/(m K) of tunnelling, which was calculated again with the walls' scattering added to the modes' widths. The values by axis within one grain include tunnelling.", "Tunnelling isn't calculated again for the mean values without four-phonon scattering and with one isotope of each element, but is held at 0.48 W/(m K).", "By the fitted force constants, the lowest optical mode at Γ is 98 cm⁻¹, moving the atoms mostly along c, with 44% of its kinetic energy on Bi, 41% on O and 13% on Co; and the lowest mode of the waves that double the cell, at L, is 57 cm⁻¹, moving the atoms mostly perpendicular to c, with 72% of its kinetic energy on Bi and 14% on Ru. A mode can be low because its atoms are heavy, so these shares needn't show which atom is held most loosely.", "A separate calculation of its harmonic spectrum, by frozen waves, found no imaginary mode at its own wavevectors.", "The remaining notes are on the crystal's structure and ground state.", "The crystal comes out as a metal with its U, which suits insulators: a U favours moments, and an order of charges or orbitals that would open a gap can be missed."]}, "run_times": {"this_property": ["Drawing of randomly displaced supercells: 2 s on 4 vCPUs (AMD EPYC).", "r²SCAN+U single point, 157 runs (spin-polarised): from 37 s (27 atoms, 60 k-points) to 7.7 min (45 atoms, 48 k-points) on 16 vCPUs, summing to 6.1 h.", "r²SCAN+U single point, 5 runs (spin-polarised): from 8.3 min (27 atoms, 45 k-points) to 28 min (45 atoms, 36 k-points) on 16 vCPUs (AMD EPYC), summing to 90 min.", "phono3py and FourPhonon, phonon Boltzmann transport with three-phonon scattering and randomly sampled four-phonon processes, after a fit of force constants to given forces (9 atoms, 1,331 three-phonon q-points): 4.7 min on 16 vCPUs (AMD EPYC).", "Together these used 123 vCPU-hours."]}}